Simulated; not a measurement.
{"formula": "TmPd2Si2", "space_group": "I4/mmm", "property": "surface energy and work function", "of": {"face": "(1 0 1)", "terminations": ["Pd, with Si at 0.51 Å beneath it as cut", "Tm, with Pd at 0.95 Å beneath it as cut"]}, "method": {"name": "r²SCAN on a slab", "program": "our DFT code", "known_error": "In our r²SCAN tests, work functions were 0.2 eV too low on average and up to 0.7 (37 faces of 16 crystals), and five elements' mean surface energies within 21% of measurement; compounds' are untested."}, "notes": ["The surface stress is rough: in our test on one face of a metal, it went from 0.8 to 1.9 N/m with the mesh and the thickness.", "The cut breaks 18.2 Tm–Pd (3.21 Å), 18.2 Tm–Si (3.12 Å), 9.1 Pd–Pd (2.90 Å) and 9.1 Pd–Si (2.44 Å) bonds per nm², for the two new faces together.", "The slab's two sides differ, so its energy and stress are their means, and any pair of numbers is in the order of the terminations.", "The slab is bare and stoichiometric. A learned potential (PET-OMat) chose its cut and starting positions, from which r²SCAN relaxed it, with its middle held. A reconstruction may have been missed, and no other thickness was tried.", "The remaining notes are on the crystal's structure and ground state.", "Tm is calculated as trivalent, with its 4f electrons held in the core, so their moment and levels are left out. Its PAW file is pslibrary's, regenerated with an added f projector that was set by agreement with VASP."], "values": {"mean_surface_energy_J_per_m2": 1.66, "work_function_eV": [4.88, 2.73], "mean_tensile_surface_stress_averaged_over_directions_N_per_m": 0.7, "outer_atoms_move_out_from_slab_middle_A": [{"Pd": -0.26}, {"Tm": -0.37}]}, "structure": {"cell": {"a": 4.098, "c": 9.902}, "sites": [["Tm", "2a", 0, 0, 0], ["Pd", "4d", 0, 0.5, 0.25], ["Si", "4e", 0, 0, 0.3842]], "relaxed_in": "r²SCAN", "starting_structure": "a calculated one from the Materials Project", "slab": {"atoms": 20, "thickness_A": 15.1, "surface_cell": {"a": 4.1, "b": 5.74, "gamma": 110.9}}}, "ground_state": {"method": "r²SCAN", "program": "our DFT code", "energy_above_hull_meV_per_atom": 0, "magnetic_order_without_4f_moments": "none"}, "notes_on_the_results": {"notes": ["Another cut of this face gives 1.66 J/m²."]}, "run_times": {"this_property": ["The learned potential PET-OMat, first guess at the structure, which DFT may not use (5 atoms): 11 s on 4 vCPUs (AMD EPYC).", "The learned potential PET-OMat, screening and relaxations of candidate slabs, 4 runs (at most 112 atoms): from 28 s (1 face) to 2.1 min (12 faces) on 16 vCPUs (AMD EPYC), summing to 4.0 min.", "Our DFT code, r²SCAN relaxation in a fixed cell, 6 runs (cell with vacuum): from 14 s (15 atoms, 81 k-points, 5 steps) to 89 s (40 atoms, 36 k-points, 5 steps) on 16 vCPUs (AMD EPYC), summing to 5.2 min.", "Our DFT code, r²SCAN single point, 8 runs: from 20 s (10 atoms, 1,372 k-points) to 2.2 min (40 atoms, 84 k-points, cell with vacuum) on 16 vCPUs (AMD EPYC), summing to 7.9 min.", "Our DFT code, r²SCAN single point, 4 runs: from 18 s (5 atoms, 14×14×14 k-mesh) to 71 s (5 atoms, 2,548 k-points) on 4 vCPUs (AMD EPYC), summing to 3.2 min.", "Together these used 4.8 vCPU-hours.", "These runs were for 6 cuts of its faces together."]}}